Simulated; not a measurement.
{"series": "On FeCl₂(10-14), one Fe atom takes one acac after another", "what_changes": "their number", "about": "These values are gathered from the members' own records, and the series may have further members that aren't given here. A pair of members is compared in the methods that have both. The methods disagree on it if two put it in opposite orders, each by more than any stated margin, and it's otherwise too close to tell if one is within that margin. Signs are counted likewise. A percentage is null where the mean size is within the margin. Agreement between methods doesn't show that they're right.", "quantities": [{"quantity": "the energy to take up the last ligand from its acid, in eV", "methods_and_checks": ["A model of a step in thermal atomic layer etching. Materials and reagents are varied systematically, so this pair needn't be a known or workable etch. Each value is the energy of its equation's right side less the left, so a large positive one is a very unfavourable step. What isn't in square brackets is a gas. Each gas is the one written molecule, though some would condense or form dimers, as those of Al and Ga do strongly. Plane-wave PAW DFT, with no zero-point terms. Learned potentials proposed the structures, r²SCAN+rVV10 converged them, and any other method is a single point on those. RPBE has no dispersion term, so can put a state that dispersion binds, as it does a large adsorbed molecule, far too high. This sort missed our check against the temperatures at which chlorosilanes and TiCl₄ begin to etch fluoride powders, which tests only an order. Over 17 cases, the energy of an atom's whole removal from one flat face in r²SCAN+rVV10 put 28 of 38 like pairs (74%) in the measured order, where the mark was 75% and chance gives 50%. Those cases rest on seven slabs, and no other ligand or sort of surface was tested. With two or more ligands on the atom, one search alone can miss a far lower form. "], "members": [{"member": "1", "note": "[surface] + Hacac → [Fe with 1 acac] + HCl. acac is acetylacetonate. HSE06-D3(BJ), RPBE and rev-vdW-DF2 are less sure here. Its own record lists a doubt.", "r²SCAN+rVV10": 0.05, "HSE06-D3(BJ)": 0.15, "rev-vdW-DF2": 0.23, "RPBE": 0.73}, {"member": "2", "note": "[Fe with 1 acac] + Hacac → [Fe with 2 acac] + HCl. acac is acetylacetonate. HSE06-D3(BJ), RPBE and rev-vdW-DF2 are less sure here. Its own record lists a doubt.", "r²SCAN+rVV10": 0.06, "HSE06-D3(BJ)": 0.15, "rev-vdW-DF2": 0.07, "RPBE": 1.06}], "agreement": {"margin": 0.03, "all methods but RPBE": {"on_each_member's_sign": {"agree": 2, "disagree": 0}, "on_each_pair's_order": {"agree": 0, "disagree": 0, "too_close_to_tell": 1}}, "all methods": {"on_each_member's_sign": {"agree": 2, "disagree": 0}, "on_each_pair's_order": {"agree": 0, "disagree": 1}}, "HSE06-D3(BJ) against r²SCAN+rVV10": {"on_each_member's_sign": {"agree": 2, "disagree": 0}, "on_each_pair's_order": {"agree": 0, "disagree": 0, "too_close_to_tell": 1}, "mean_difference": 0.095, "mean_absolute_difference_as_percent_of_the_mean_size": 172.7, "mean_absolute_difference_in_changes_between_members_as_percent_of_their_mean_size": null}, "rev-vdW-DF2 against r²SCAN+rVV10": {"on_each_member's_sign": {"agree": 2, "disagree": 0}, "on_each_pair's_order": {"agree": 0, "disagree": 0, "too_close_to_tell": 1}, "mean_difference": 0.095, "mean_absolute_difference_as_percent_of_the_mean_size": 172.7, "mean_absolute_difference_in_changes_between_members_as_percent_of_their_mean_size": null}, "RPBE against r²SCAN+rVV10": {"on_each_member's_sign": {"agree": 2, "disagree": 0}, "on_each_pair's_order": {"agree": 0, "disagree": 0, "too_close_to_tell": 1}, "mean_difference": 0.84, "mean_absolute_difference_as_percent_of_the_mean_size": 1527.3, "mean_absolute_difference_in_changes_between_members_as_percent_of_their_mean_size": null}}}, {"quantity": "the energy for the atom to leave with its ligands, in eV", "methods_and_checks": ["A model of a step in thermal atomic layer etching. Materials and reagents are varied systematically, so this pair needn't be a known or workable etch. Each value is the energy of its equation's right side less the left, so a large positive one is a very unfavourable step. What isn't in square brackets is a gas. Each gas is the one written molecule, though some would condense or form dimers, as those of Al and Ga do strongly. Plane-wave PAW DFT, with no zero-point terms. Learned potentials proposed the structures, r²SCAN+rVV10 converged them, and any other method is a single point on those. RPBE has no dispersion term, so can put a state that dispersion binds, as it does a large adsorbed molecule, far too high. This sort missed our check against the temperatures at which chlorosilanes and TiCl₄ begin to etch fluoride powders, which tests only an order. Over 17 cases, the energy of an atom's whole removal from one flat face in r²SCAN+rVV10 put 28 of 38 like pairs (74%) in the measured order, where the mark was 75% and chance gives 50%. Those cases rest on seven slabs, and no other ligand or sort of surface was tested. With two or more ligands on the atom, one search alone can miss a far lower form. "], "members": [{"member": "1", "note": "[Fe with 1 acac] → [vacancy] + FeCl(acac). HSE06-D3(BJ), RPBE and rev-vdW-DF2 are less sure here. Its own record lists a doubt.", "r²SCAN+rVV10": 1.97, "HSE06-D3(BJ)": 3.11, "rev-vdW-DF2": 1.0, "RPBE": -0.65}, {"member": "2", "note": "[Fe with 2 acac] → [vacancy] + Fe(acac)₂. HSE06-D3(BJ), RPBE and rev-vdW-DF2 are less sure here. Its own record lists a doubt.", "r²SCAN+rVV10": 1.71, "HSE06-D3(BJ)": 2.94, "rev-vdW-DF2": 0.76, "RPBE": -1.7}], "agreement": {"margin": 0.03, "all methods but RPBE": {"on_each_member's_sign": {"agree": 2, "disagree": 0}, "on_each_pair's_order": {"agree": 1, "disagree": 0}}, "all methods": {"on_each_member's_sign": {"agree": 0, "disagree": 2}, "on_each_pair's_order": {"agree": 1, "disagree": 0}}, "HSE06-D3(BJ) against r²SCAN+rVV10": {"on_each_member's_sign": {"agree": 2, "disagree": 0}, "on_each_pair's_order": {"agree": 1, "disagree": 0}, "mean_difference": 1.19, "mean_absolute_difference_as_percent_of_the_mean_size": 64.4, "mean_absolute_difference_in_changes_between_members_as_percent_of_their_mean_size": 34.6}, "rev-vdW-DF2 against r²SCAN+rVV10": {"on_each_member's_sign": {"agree": 2, "disagree": 0}, "on_each_pair's_order": {"agree": 1, "disagree": 0}, "mean_difference": -0.96, "mean_absolute_difference_as_percent_of_the_mean_size": 52.2, "mean_absolute_difference_in_changes_between_members_as_percent_of_their_mean_size": 7.7}, "RPBE against r²SCAN+rVV10": {"on_each_member's_sign": {"agree": 0, "disagree": 2}, "on_each_pair's_order": {"agree": 1, "disagree": 0}, "mean_difference": -3.02, "mean_absolute_difference_as_percent_of_the_mean_size": 163.9, "mean_absolute_difference_in_changes_between_members_as_percent_of_their_mean_size": 303.8}}}, {"quantity": "the energy of the whole removal from this site, in eV", "methods_and_checks": ["A model of a step in thermal atomic layer etching. Materials and reagents are varied systematically, so this pair needn't be a known or workable etch. Each value is the energy of its equation's right side less the left, so a large positive one is a very unfavourable step. What isn't in square brackets is a gas. Each gas is the one written molecule, though some would condense or form dimers, as those of Al and Ga do strongly. Plane-wave PAW DFT, with no zero-point terms. Learned potentials proposed the structures, r²SCAN+rVV10 converged them, and any other method is a single point on those. RPBE has no dispersion term, so can put a state that dispersion binds, as it does a large adsorbed molecule, far too high. This sort missed our check against the temperatures at which chlorosilanes and TiCl₄ begin to etch fluoride powders, which tests only an order. Over 17 cases, the energy of an atom's whole removal from one flat face in r²SCAN+rVV10 put 28 of 38 like pairs (74%) in the measured order, where the mark was 75% and chance gives 50%. Those cases rest on seven slabs, and no other ligand or sort of surface was tested. With two or more ligands on the atom, one search alone can miss a far lower form. "], "members": [{"member": "1", "note": "[surface] + Hacac → [vacancy] + FeCl(acac) + HCl. HSE06-D3(BJ), RPBE and rev-vdW-DF2 are less sure here. Its own record lists a doubt.", "r²SCAN+rVV10": 2.02, "HSE06-D3(BJ)": 3.26, "rev-vdW-DF2": 1.23, "RPBE": 0.08}, {"member": "2", "note": "[surface] + 2 Hacac → [vacancy] + Fe(acac)₂ + 2 HCl. HSE06-D3(BJ), RPBE and rev-vdW-DF2 are less sure here. Its own record lists a doubt.", "r²SCAN+rVV10": 1.83, "HSE06-D3(BJ)": 3.24, "rev-vdW-DF2": 1.06, "RPBE": 0.09}], "agreement": {"margin": 0.03, "all methods but RPBE": {"on_each_member's_sign": {"agree": 2, "disagree": 0}, "on_each_pair's_order": {"agree": 0, "disagree": 0, "too_close_to_tell": 1}}, "all methods": {"on_each_member's_sign": {"agree": 2, "disagree": 0}, "on_each_pair's_order": {"agree": 0, "disagree": 0, "too_close_to_tell": 1}}, "HSE06-D3(BJ) against r²SCAN+rVV10": {"on_each_member's_sign": {"agree": 2, "disagree": 0}, "on_each_pair's_order": {"agree": 0, "disagree": 0, "too_close_to_tell": 1}, "mean_difference": 1.32, "mean_absolute_difference_as_percent_of_the_mean_size": 68.8, "mean_absolute_difference_in_changes_between_members_as_percent_of_their_mean_size": 89.5}, "rev-vdW-DF2 against r²SCAN+rVV10": {"on_each_member's_sign": {"agree": 2, "disagree": 0}, "on_each_pair's_order": {"agree": 1, "disagree": 0}, "mean_difference": -0.78, "mean_absolute_difference_as_percent_of_the_mean_size": 40.5, "mean_absolute_difference_in_changes_between_members_as_percent_of_their_mean_size": 10.5}, "RPBE against r²SCAN+rVV10": {"on_each_member's_sign": {"agree": 2, "disagree": 0}, "on_each_pair's_order": {"agree": 0, "disagree": 0, "too_close_to_tell": 1}, "mean_difference": -1.84, "mean_absolute_difference_as_percent_of_the_mean_size": 95.6, "mean_absolute_difference_in_changes_between_members_as_percent_of_their_mean_size": 105.3}}}, {"quantity": "the energy of the whole removal from the bulk crystal, in eV", "methods_and_checks": ["A model of a step in thermal atomic layer etching. Materials and reagents are varied systematically, so this pair needn't be a known or workable etch. Each value is the energy of its equation's right side less the left, so a large positive one is a very unfavourable step. What isn't in square brackets is a gas. Each gas is the one written molecule, though some would condense or form dimers, as those of Al and Ga do strongly. Plane-wave PAW DFT, with no zero-point terms. Learned potentials proposed the structures, r²SCAN+rVV10 converged them, and any other method is a single point on those. RPBE has no dispersion term, so can put a state that dispersion binds, as it does a large adsorbed molecule, far too high. This sort missed our check against the temperatures at which chlorosilanes and TiCl₄ begin to etch fluoride powders, which tests only an order. Over 17 cases, the energy of an atom's whole removal from one flat face in r²SCAN+rVV10 put 28 of 38 like pairs (74%) in the measured order, where the mark was 75% and chance gives 50%. Those cases rest on seven slabs, and no other ligand or sort of surface was tested. With two or more ligands on the atom, one search alone can miss a far lower form. "], "members": [{"member": "1", "note": "[Fe's share of the crystal] + Hacac → FeCl(acac) + HCl. rev-vdW-DF2 is less sure here. Its own record lists a doubt.", "r²SCAN+rVV10": 1.77, "HSE06-D3(BJ)": 1.97, "rev-vdW-DF2": 1.6, "RPBE": 0.57}, {"member": "2", "note": "[Fe's share of the crystal] + 2 Hacac → Fe(acac)₂ + 2 HCl. Its own record lists a doubt.", "r²SCAN+rVV10": 1.57, "HSE06-D3(BJ)": 1.94, "rev-vdW-DF2": 1.42, "RPBE": 0.59}], "agreement": {"margin": 0.03, "all methods but RPBE": {"on_each_member's_sign": {"agree": 2, "disagree": 0}, "on_each_pair's_order": {"agree": 0, "disagree": 0, "too_close_to_tell": 1}}, "all methods": {"on_each_member's_sign": {"agree": 2, "disagree": 0}, "on_each_pair's_order": {"agree": 0, "disagree": 0, "too_close_to_tell": 1}}, "HSE06-D3(BJ) against r²SCAN+rVV10": {"on_each_member's_sign": {"agree": 2, "disagree": 0}, "on_each_pair's_order": {"agree": 0, "disagree": 0, "too_close_to_tell": 1}, "mean_difference": 0.285, "mean_absolute_difference_as_percent_of_the_mean_size": 17.1, "mean_absolute_difference_in_changes_between_members_as_percent_of_their_mean_size": 85.0}, "rev-vdW-DF2 against r²SCAN+rVV10": {"on_each_member's_sign": {"agree": 2, "disagree": 0}, "on_each_pair's_order": {"agree": 1, "disagree": 0}, "mean_difference": -0.16, "mean_absolute_difference_as_percent_of_the_mean_size": 9.6, "mean_absolute_difference_in_changes_between_members_as_percent_of_their_mean_size": 10.0}, "RPBE against r²SCAN+rVV10": {"on_each_member's_sign": {"agree": 2, "disagree": 0}, "on_each_pair's_order": {"agree": 0, "disagree": 0, "too_close_to_tell": 1}, "mean_difference": -1.09, "mean_absolute_difference_as_percent_of_the_mean_size": 65.3, "mean_absolute_difference_in_changes_between_members_as_percent_of_their_mean_size": 110.0}}}]}